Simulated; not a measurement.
{"formula": "CdAlSbS", "space_group": "R3m", "property": "point defect", "of": {"defect": "In on Cd's site"}, "method": {"name": "r²SCAN+rVV10 supercell at one k-point, searched from several starting structures in PBEsol, corrected for its size, and set against HSE06's band edges", "program": "VASP 6.6.1, with our DFT code for the band edges and the permittivity, and pydefect 0.10.1 for the correction"}, "notes": ["Charges from +1 to −1 were calculated, in a supercell of 48 atoms whose images lie 11.2 Å apart. There, at one mean-value k-point, away from Γ, VASP relaxed eleven defect structures with PBEsol, and then, with r²SCAN+rVV10, the best at each charge that the defect held. A relaxation stops, often at its first step in the second functional, once it is predicted to gain under 4 meV more in the first or 8 meV in the second, and that gain is counted. One that runs out of steps may have up to 50 meV left. The size correction (after Kumagai and Oba) uses a static permittivity of 10.4 to 10.7 by axis.", "Only the nearest neighbours are listed, so longer bonds may be left out.", "The remaining notes are on the crystal's structure and ground state.", "Without spin–orbit coupling, a narrow gap in r²SCAN+rVV10 of a compound of Sb, Te, Hg or Tl can be too wide as well as too narrow.", "With spin–orbit coupling a gap in r²SCAN+rVV10 is usually too narrow, so it needn't be nearer the real one than the gap without."], "caution": "Some of these results are doubtful; see the notes after them.", "values": {"host_band_gap_eV": 1.05, "stable_charges": [1, 0], "further_charges_may_be_stable": true, "transition_levels": [{"charges": "+1/0", "above_valence_band_eV": null, "below_conduction_band_eV": null}], "formation_energy_with_fermi_level_at_valence_band_top_eV": {"+1": 0.23, "0": null, "-1": 2.22}, "formation_energy_with_fermi_level_in_mid_gap_eV": 0.75, "growth_for_these_energies": {"favours_the_defect": "most", "chemical_potentials_from_elements_at_0_K_eV": {"In": -0.24, "Cd": 0.0}, "in_equilibrium_with": ["the phases into which the crystal would decompose, in its place", "solid AlSb from the Materials Project", "solid CdSb from the Materials Project", "solid InAlSb₂ from Alexandria"]}, "unpaired_electrons": {"+1": 0, "0": 1}}, "structure": {"cell": {"a": 4.267, "c": 20.548}, "sites": [["Cd", "3a", 0, 0, 0], ["Al", "3a", 0, 0, 0.4883], ["Sb", "3a", 0, 0, 0.8657], ["S", "3a", 0, 0, 0.3769]], "relaxed_in": "r²SCAN+rVV10", "starting_structure": "a calculated one, made by putting other elements into a structure from the Materials Project or the Crystallography Open Database and relaxing it with the learned potential PET-OMat"}, "ground_state": {"method": "r²SCAN+rVV10", "program": "our DFT code", "energy_above_hull_meV_per_atom": 36, "magnetic_order": "none"}, "notes_on_the_results": {"notes": ["Aligned by the mean electrostatic potential, HSE06's valence-band top lies 0.22 eV below r²SCAN+rVV10's, and its conduction-band bottom 0.21 eV above r²SCAN+rVV10's, whose gap is 0.62 eV with the supercell's settings. These values leave out spin–orbit coupling, which narrows the ground state's gap by 0.20 eV. Unless it is said below, a deep level stays put while those edges move, so its depth changes by that edge's shift.", "It isn't known whether the defect can turn negative.", "At a charge of +1, it has 3 S at 2.57 Å and 1 Sb at 2.76 Å, where Cd had 3 S at 2.62 Å and 1 Sb at 2.76 Å. At a charge of 0 the defect has the localised electron. 36% of its orbital is on one In, with 32% in all on three S and 9% on one Sb nearby. The In's 3 bonds to S, of 2.57 Å, lengthen by 0.14 Å, and its bond to Sb, of 2.76 Å, lengthens by 0.14 Å. The In moves 0.18 Å relative to those neighbours.", "At a charge of −1 it or the atoms near it can rearrange, but the best such structure that was found misses being stable by 0.02 eV where it comes nearest: it has 3 S at 2.85 to 2.88 Å and 1 Sb at 3.14 Å, where Cd had 3 S at 2.62 Å and 1 Sb at 2.76 Å, and lies 0.7 Å off the site.", "These energies put the crystal 36 meV per atom above its competing phases of other formulas, so it is taken as level with them, which narrows the chemical potentials' range or fixes them.", "These further numbers aren't settled. The distortion that traps the electron costs 0.49 eV, so that its light would peak at 0.44 eV.", "At a charge of 0 the electron is loosely trapped. In our tests such ones came out up to 1.1 eV deeper than in HSE06, so that charge's energy and levels aren't settled.", "These numbers aren't settled, and are only for information. With the Fermi level at the valence-band top, the formation energy came out at 1.15 eV at a charge of 0. A localised carrier's energy is from an orbital of the distorted cell without it, and moves with its band edge from r²SCAN to HSE06. Counted from the valence-band top, the runs put the level (+1/0) at 0.93 eV."], "on_the_method": {"known_error": "Twenty donors' levels were 0.15 eV from measured ones on average, but the seven deeper than 0.1 eV were 0.4 off and the worst 1.4; formation energies were 0.5 eV off for Schottky and Frenkel pairs, nearly all in halides, and a like calculation of neutral oxygen vacancies was 0.8 eV off."}}, "run_times": {"this_property": ["Our DFT code, r²SCAN single point, 2 runs (4 atoms): 5 s (108 k-points) and 8 s (392 k-points) on 4 vCPUs.", "Our DFT code, r²SCAN single point with band energies, 4 runs (4 atoms, 242 k-points): from 4 s (bands at 12 k-points) to 12 s (bands at 150 k-points) on 4 vCPUs, summing to 28 s.", "Our DFT code, HSE06 single point with band energies (4 atoms, 196 k-points, bands at 1 k-point): 20 s on 16 vCPUs (AMD EPYC 9R45).", "Our DFT code, r²SCAN single point with band energies (4 atoms, 196 k-points, bands at 4 k-points): 3 s on 4 vCPUs (Intel Xeon 6975P-C).", "Our DFT code, r²SCAN DFPT Γ-point phonons, permittivity and Born charges with their ground state (4 atoms, 392 k-points, further k-points of its own for the field's response): 3.9 min on 4 vCPUs (Intel Xeon Platinum 8259CL).", "pydefect, finite-size charge corrections, 16 runs: 2 to 3 s each on 4 vCPUs (AMD EPYC), summing to 44 s.", "Its runs, timed or not, include those on the perfect crystal, and any on an element, but not those behind its hull of competing phases."]}}